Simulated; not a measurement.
{"material": "amorphous Sb₃₆Te₃₉Se₂₅", "nominal_atomic_percent": {"Sb": 36.0, "Se": 25.0, "Te": 39.0}, "how_its_cells_were_made": "A learned potential (a NEP) cooled 6 melts of about 100 atoms (starting temperature 1200 K) at 0.7 K/ps, under 0.3 GPa, and another, PET-MAD, annealed them. VASP, in r²SCAN+rVV10 without spin, then relaxed each glass's atoms and volume at 0 K. The melts were cooled under a load, which was chosen to bring six trial glasses near their measured densities. So fast a quench leaves more disorder than a real glass has, and the composition may really crystallise or unmix.", "remarks": ["Some of these results are doubtful; see the notes after them."], "cell": "Number 5 of 5. One cell's values scatter about the glass's.", "atoms_in_the_cell": {"Sb": 36, "Se": 25, "Te": 39}, "structure": {"method": "A learned potential's quench, last relaxed in r²SCAN+rVV10 by our DFT code.", "cubic_cell_side_angstrom": 14.973, "positions_angstrom": {"Sb": [[6.22, 11.75, 4.08], [4.52, 13.68, 10.76], [10.76, 12.67, 11.62], [9.77, 3.22, 7.09], [4.77, 9.66, 11.44], [13.03, 2.34, 14.5], [14.8, 14.25, 1.89], [7.54, 11.14, 9.34], [10.06, 7.84, 1.3], [6.94, 3.98, 3.46], [9.67, 0.37, 14.28], [1.06, 6.41, 8.77], [5.9, 2.7, 11.09], [2.83, 6.69, 14.13], [11.17, 8.33, 12.65], [12.33, 11.42, 14.92], [6.35, 13.75, 14.05], [4.94, 0.35, 4.29], [2.13, 3.99, 4.23], [2.33, 1.97, 9.55], [2.49, 10.56, 5.5], [0.1, 10.13, 9.07], [8.96, 0.37, 3.9], [12.21, 5.42, 3.77], [14.5, 3.15, 7.24], [13.49, 5.22, 14.23], [6.77, 8.04, 3.87], [7.15, 8.65, 7.66], [11.62, 8.26, 6.41], [11.53, 14.47, 7.05], [13.84, 11.14, 3.92], [7.26, 6.31, 11.0], [4.76, 9.86, 0.68], [2.09, 2.19, 0.02], [12.04, 2.16, 10.12], [8.42, 3.96, 14.48]], "Se": [[11.02, 5.4, 1.47], [5.3, 13.42, 6.23], [2.22, 9.16, 7.89], [2.04, 2.31, 6.94], [7.32, 2.28, 1.18], [0.03, 4.03, 9.64], [6.68, 14.16, 2.68], [11.84, 14.74, 12.94], [0.78, 4.46, 13.13], [13.92, 7.81, 9.46], [4.93, 9.72, 5.75], [12.43, 8.02, 3.92], [10.81, 2.15, 0.91], [7.42, 9.74, 11.5], [8.91, 2.25, 12.56], [11.69, 4.24, 8.49], [5.14, 8.01, 13.53], [7.31, 4.28, 9.39], [7.42, 6.37, 1.86], [4.93, 11.49, 9.19], [8.99, 7.52, 13.96], [13.75, 0.81, 8.71], [0.07, 11.72, 1.4], [9.07, 7.24, 8.87], [3.6, 3.91, 10.72]], "Te": [[1.65, 9.04, 0.36], [4.57, 0.84, 13.28], [9.64, 11.39, 13.86], [2.01, 8.08, 2.98], [1.05, 7.24, 12.02], [9.12, 13.26, 5.76], [7.49, 13.85, 11.48], [6.08, 5.84, 5.74], [9.73, 5.41, 5.21], [7.42, 10.33, 1.68], [1.7, 9.96, 11.63], [2.56, 14.69, 1.33], [3.13, 6.16, 5.74], [11.08, 14.16, 2.11], [11.14, 11.46, 2.79], [5.92, 4.66, 13.24], [9.15, 9.49, 5.63], [0.75, 5.55, 2.19], [3.67, 11.74, 2.84], [4.91, 0.76, 8.81], [12.89, 10.77, 6.81], [9.85, 0.62, 9.05], [2.73, 13.26, 6.46], [11.45, 1.75, 5.29], [0.69, 13.6, 12.69], [6.84, 1.95, 5.65], [4.95, 7.33, 9.66], [4.32, 3.23, 2.54], [14.68, 2.63, 1.84], [0.02, 6.07, 6.16], [12.75, 8.62, 0.28], [11.89, 5.62, 11.99], [14.36, 13.76, 4.72], [1.63, 13.28, 10.15], [10.44, 9.21, 9.81], [4.2, 11.97, 13.47], [4.64, 7.16, 2.16], [13.06, 11.02, 11.81], [0.67, 1.46, 12.63]]}}, "density": {"method": "The volume that VASP's r²SCAN+rVV10 gave after the learned potential's quench.", "known_error": "It was about 4% under the measured density in 32 chalcogenide glasses and films.", "g_per_cm3": 5.61}, "thermal_conductivity": {"method": "Calculated by the harmonic theory of Allen and Feldman, in r²SCAN+rVV10 without spin, by our plane-wave PAW DFT code. That relaxed the cell's atoms again at its volume, to 0.003 eV/Å, and found its force constants by perturbation theory, at 300 eV and Γ. They were interpolated to 4×4×4 wavevectors. The long-ranged forces of the Born charges are left out in this cell, where the filled and empty levels at that k-point, which may be a defect's, lie within 0.5 eV, and the levels there are smeared by 0.05 eV. A mode's diffusivity sums its couplings to the others by the heat flux, and we gave that sum's delta function a Gaussian's standard deviation of 0.29 meV, which is four spacings of the lower half of the modes. The modes have Bose–Einstein statistics, and the structure is frozen at every temperature. Anharmonicity, the long free paths of sound waves, any electrons' heat and a film's interfaces are left out.", "known_error": "It usually reads low, and it failed its check on changes. For about 35 chalcogenide glasses and films at room temperature, it gave a median of about 0.75 of the measured value, and 0.6 to 1.15 for eight in ten. Most bulk selenides read about 0.7, as did Ge₂Sb₂Te₅, the best-measured film, while one laboratory's films and two Te-rich glasses mostly read high. It followed the changes among bulk Ge–Ga–Se glasses, but among like tellurides it did worse than assuming none. Other temperatures are unchecked, and many such glasses soften or crystallise below 600 K.", "cautions": ["Some of these results are doubtful; see the notes after them."], "at_300_k_w_per_m_k": 0.161, "along_x_y_and_z_at_300_k_w_per_m_k": [0.147, 0.189, 0.148], "by_temperature_w_per_m_k": {"100 K": 0.15, "150 K": 0.157, "200 K": 0.159, "250 K": 0.161, "300 K": 0.161, "400 K": 0.162, "500 K": 0.162, "600 K": 0.163}, "notes_on_the_results": {"cautions": ["In this cell, some interpolated modes away from Γ are imaginary, and are left out."]}}, "notes_on_the_results": {"remarks": ["1 of the 6 melts ended with crystallites or stacked layers, and is left out."]}, "run_times": ["r²SCAN+rVV10 relaxation, perturbation theory and Allen–Feldman sums in our DFT code (100 atoms): 2,202 s on 16 vCPUs (AMD EPYC)."]}